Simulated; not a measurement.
{"formula": "Ba3Ga2N4", "space_group": "Pnna", "property": "spin–orbit splittings at the band edges", "method": {"name": "r²SCAN with spin–orbit coupling", "program": "dft", "known_error": "In our tests on 11 semiconductors with no atom heavier than tellurium, r²SCAN's split-off energies were typically 5% under the measured ones (in Carrier and Wei, arXiv:cond-mat/0403409), while its gaps are usually too narrow, and its spin splittings have had only one test against measurement (Sakano et al., arXiv:1205.3005)."}, "notes": ["The bands, and so the gap, were made self-consistent with spin–orbit coupling, with no atom moved.", "The crystal has an inversion, which with time reversal keeps every level twofold, so no band's spins are split.", "Coordinates of k are in the reciprocal axes of the conventional cell.", "The remaining notes are on the crystal's structure and ground state.", "The gap in r²SCAN is typically 20 to 30% too narrow, by our tests."], "values": {"r²SCAN_gap_without_the_coupling_eV": 2.03, "r²SCAN_gap_with_the_coupling_eV": 2.03, "valence_top_at": "zone-boundary point k = (0, 0.5, 0.5)", "conduction_bottom_at": "Γ", "valence_spin_splitting_meV": 0, "valence_spin_splitting_coefficient_α_eV_Å": 0, "conduction_spin_splitting_meV": 0, "conduction_spin_splitting_coefficient_α_eV_Å": 0}, "structure": {"cell": {"a": 6.21, "b": 10.493, "c": 10.064}, "sites": [["Ba", "4c", 0.25, 0, 0.094], ["Ba", "8e", 0.1102, 0.1557, 0.413], ["Ga", "4c", 0.25, 0, 0.7701], ["Ga", "4d", 0.6638, 0.25, 0.25], ["N", "8e", 0.0217, 0.0964, 0.6716], ["N", "8e", 0.1403, 0.647, 0.6283]], "relaxed_in": "r²SCAN", "starting_structure": "a measured one from the Crystallography Open Database"}, "ground_state": {"method": "r²SCAN", "program": "dft", "energy_above_hull_meV_per_atom": 0, "magnetic_order": "none"}, "notes_on_the_results": {"notes": ["Without the coupling, neither edge is a threefold level that lies clear of the other bands, so no split-off energy is given."]}, "run_times": {"this_property": ["r²SCAN+SOC single point with band energies (36 atoms, 16 k-points, with a search for the band edges): 73 min on 16 vCPUs (AMD EPYC)."]}}